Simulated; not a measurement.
{"formula": "SrZrO3", "space_group": "Cmcm", "property": "Seebeck coefficient against doping and temperature", "of": {"carriers": "electrons"}, "method": {"name": "Boltzmann equation at a constant relaxation time, on HSE06's bands with spin–orbit coupling, as our own script fitted them to its levels and r²SCAN's", "program": "The DFT code and BoltzTraP2 26.3.1", "known_error": "In our only tests with gaps over 1 eV in r²SCAN, on three oxides and TiCoSb, whose gaps reach 2.2 eV, it fell short of all 14 measured coefficients, typically by a third. Our checks add no k-points between the lines that a note describes, so a value can occasionally be off by several times what they show, above all where many bands cross near an edge, as in a supercell."}, "notes": ["Each mass is that of one parabolic band with as many electrons and the same conductivity or Seebeck coefficient.", "The values without an axis are for grains of all orientations side by side.", "While one sign of carrier conducts, the coefficient depends on how the relaxation time changes with energy, and not on its length. The second set of values has scattering in proportion to the density of states, which in doped crystals missed measurements by more, nearly always falling short, and sometimes had the wrong sign.", "Doping only moves the Fermi level in the static crystal's bands, which is crude at 10²¹ per cm³. Phonon drag and polarons are left out, and whether the crystal can be so doped or so heated isn't calculated.", "The remaining notes are on the crystal's structure and ground state.", "A real form can lie above another if it is made at high pressure or temperature. DFT can also misrank two forms, as r²SCAN puts rutile above anatase, and hcp Co above bcc.", "The gap in r²SCAN is typically 20 to 30% too narrow, by our tests."], "values": {"net_doping_per_cm3": [1e+18, 1e+19, 1e+20, 1e+21], "seebeck_coefficient_microvolt_per_K": {"300 K": [-466, -272, -108, -48], "600 K": [-572, -376, -196, -91], "900 K": [-649, -452, -265, -128]}, "seebeck_coefficient_with_scattering_by_density_of_states_microvolt_per_K": {"300 K": [-418, -225, -67, -10], "600 K": [-503, -306, -123, -28], "900 K": [-559, -362, -173, -52]}, "seebeck_coefficient_by_axis_microvolt_per_K": {"a": {"300 K": [-467, -274, -123, -70], "600 K": [-622, -427, -256, -126], "900 K": [-724, -527, -338, -167]}, "b": {"300 K": [-465, -271, -105, -47], "600 K": [-565, -368, -186, -88], "900 K": [-638, -441, -254, -122]}, "c": {"300 K": [-467, -273, -108, -41], "600 K": [-571, -374, -193, -79], "900 K": [-641, -444, -255, -114]}}, "conductivity_over_relaxation_time_1e18_per_ohm_m_s": {"300 K": [0.046, 0.46, 4.5, 39], "600 K": [0.044, 0.44, 4.3, 38], "900 K": [0.042, 0.42, 4.1, 37]}, "conductivity_over_relaxation_time_by_axis_1e18_per_ohm_m_s": {"a": {"300 K": [0.0098, 0.098, 0.96, 21], "600 K": [0.011, 0.11, 1.2, 21], "900 K": [0.014, 0.14, 1.5, 22]}, "b": {"300 K": [0.064, 0.64, 6.2, 45], "600 K": [0.06, 0.6, 5.7, 45], "900 K": [0.054, 0.54, 5.2, 44]}, "c": {"300 K": [0.065, 0.64, 6.3, 51], "600 K": [0.062, 0.62, 6.0, 49], "900 K": [0.057, 0.57, 5.6, 47]}}, "fermi_level_above_the_conduction_band_bottom_eV": {"300 K": [-0.07, -0.01, 0.09, 0.33], "600 K": [-0.21, -0.08, 0.06, 0.31], "900 K": [-0.37, -0.19, 0.01, 0.29]}, "conductivity_mass_in_electron_masses": {"300 K": [0.61, 0.61, 0.63, 0.72], "600 K": [0.64, 0.64, 0.65, 0.74], "900 K": [0.67, 0.67, 0.68, 0.75]}, "seebeck_mass_in_electron_masses": {"300 K": [0.81, 0.81, 0.85, 1.6], "600 K": [0.92, 0.93, 1.0, 1.6], "900 K": [1.1, 1.1, 1.2, 1.6]}, "highest_power_factor_over_relaxation_time_1e10_W_per_m_K2_s": {"300 K": 9.1, "600 K": 32, "900 K": 61}, "doping_at_that_power_factor_per_cm3": {"300 K": 1e+21, "600 K": 1e+21, "900 K": 1e+21}, "seebeck_coefficient_at_that_power_factor_microvolt_per_K": {"300 K": -48, "600 K": -91, "900 K": -128}, "with_a_coefficient_of_at_least_100_microvolt_per_K": {"highest_power_factor_over_relaxation_time_1e10_W_per_m_K2_s": {"300 K": 5.2, "600 K": 29}, "doping_at_that_power_factor_per_cm3": {"300 K": 9e+19, "600 K": 7e+20}, "seebeck_coefficient_at_that_power_factor_microvolt_per_K": {"300 K": -114, "600 K": -101}}, "gap_of_these_bands_eV": 5.08}, "structure": {"cell": {"a": 8.176, "b": 8.267, "c": 8.24}, "sites": [["Sr", "4c", 0, 0.0063, 0.25], ["Sr", "4c", 0, 0.5116, 0.25], ["Zr", "8d", 0.25, 0.25, 0], ["O", "8e", 0.2088, 0, 0], ["O", "8f", 0, 0.2882, 0.0443], ["O", "8g", 0.2036, 0.7453, 0.25]], "relaxed_in": "r²SCAN", "starting_structure": "a calculated one from the Materials Project"}, "ground_state": {"method": "r²SCAN", "program": "dft", "energy_above_hull_meV_per_atom": 7, "magnetic_order": "none"}, "notes_on_the_results": {"notes": ["The bands are r²SCAN's, corrected by a fit to HSE06's own levels at 37 k-points. Near the edges the fit misses a point that is left out of it by about 4 meV, on average.", "The bands have a gap of 5.08 eV, against a gap of 4.09 eV in r²SCAN with spin–orbit coupling.", "Within 0.3 eV of their bottom, the conduction bands have minima at Γ (one valley), at Γ (one valley, 0.16 eV higher) and at Γ (one valley, 0.29 eV higher).", "The sums count the calculated bands' states within 1.2 eV of the band edges, with BoltzTraP2's limit on the Fermi function's argument (fd._FD_XMAX) set to 60. For the second set, our script finds the mean squared velocity at each energy in bins of 0.005 meV, on up to eight randomly shifted k-meshes.", "BoltzTraP2 interpolated the bands from 542 k-points that symmetry leaves distinct, and misses further points near the edges by about 1 meV. The crystal's lattice planes lie up to 8.2 Å apart, so each k-point near a band edge was put on a line of 12 across the zone, at right angles to those planes. As a check, the sums were repeated with lines of half as many, and with a Fourier series that is smoother from one line to the next, each time with other random shifts. That changes the given tables of Seebeck coefficients and conductivities by 4% or less, with a coefficient's size taken as at least 86 μV/K and at most 500.", "The highest power factor is sought among the dopings of 10¹⁷ to 10²¹ per cm³ that give the coefficient the carriers' own sign, and leave the Fermi level within 0.5 eV of the gap. At 300, 600 and 900 K it is still rising at one of those limits. At 300 and 600 K its coefficient is under 100 μV/K in size, so the carriers' own conduction of heat would leave a poor thermoelectric.", "The remaining notes are on the crystal's structure and ground state.", "The crystal lies 7 meV per atom above another structure of this formula, a measured one (COD 1528398) in space group Pnma."]}, "run_times": {"this_property": ["r²SCAN+SOC single point with band energies, 9 runs (20 atoms, 32 k-points): from 16 s (bands at 7 k-points) to 2.8 min (bands at 90 k-points) on 16 vCPUs, summing to 7.8 min.", "Gaussian-process model of a hybrid's correction to the bands, 3 runs: 1 to 2 s each on 4 vCPUs (AMD EPYC), summing to 5 s.", "HSE06+SOC single point with band energies, 3 runs (20 atoms, 16 k-points, light settings): from 1.9 min (bands at 12 k-points) to 2.6 min (bands at 9 k-points) on 16 vCPUs (AMD EPYC), summing to 7.0 min.", "BoltzTraP2, band interpolation and Boltzmann transport, 3 runs (20 atoms, 20 bands): from 35 s (542 irreducible k-points) to 37 s (384 irreducible k-points) on 4 vCPUs (AMD EPYC), summing to 1.8 min.", "BoltzTraP2, band interpolation and search for valleys (20 atoms, 20 bands, 186 irreducible k-points): 3 s on 4 vCPUs (AMD EPYC).", "Together these used 4.1 vCPU-hours."]}}